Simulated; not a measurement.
{"material": "amorphous Al₅₃Ba₂₂Hf₁₃Sr₁₂ oxide", "family": "amorphous high-κ oxides", "design": {"base": "Al", "second": "Hf", "second_percent": 13, "third": "Ba", "third_percent": 22, "fourth": "Sr", "fourth_percent": 12, "nitrogen": 0}, "nominal_atomic_percent": {"Al": 22.13, "Ba": 9.19, "Hf": 5.43, "O": 58.25, "Sr": 5.01}, "method": "One cell of this glass, which learned potentials quenched from the melt and DFT then relaxed. One cell's values scatter about the glass's. Springs kept the hot anions from pairing. So fast a quench leaves more disorder than a real glass has, and the composition may really crystallise or unmix. VASP then calculated the cells in r²SCAN+rVV10 at one k-point, without spin. A cell counts as relaxed if no force is over 0.15 eV/Å. A learned potential proposes how the ions follow a strain or a field, and directions in which it slides are pinned. That can leave one cell's modulus a fifth too high. The moduli are Voigt's averages, an upper bound. Neighbours are counted within 1.32 times the cation's usual distance to its three nearest anions, and their means are over the cations. The mean bond length averages each kind of bond's median. The formation energy is from the elements' crystals and molecules, whose runs had their own cutoff and k-meshes, with no correction. The electrons' responses are plain r²SCAN's. The spectrum is of independent electrons on a finer mesh, with the empty bands raised by HSE06's shift. Tauc's line is fitted where α is 30,000 to 200,000 per cm, and no gap is given where it ends well below the cells' lowest transitions. The index is at 633 nm, from ε∞ in a finite field, with that spectrum's dispersion.", "check_against_measurements": {"summary": "Against measurements on dense films and bulk glasses of oxides and oxynitrides, this method's mean error, and its root-mean-square error in a change, were: density 1% low and 5% (45 cases); Young's modulus 18% low and 21% (29 cases); index 1% high and 3% (34 cases); dielectric constant κ 3% low and 37% (76 cases); Tauc gap 13% low and 23% (31 cases, and 1 with no value). Over amorphous materials of all sorts, they were 1% high and 2% for 50 bond lengths, and 1% high and 13% for 53 coordination numbers. No formation energy or thermal conductivity was compared.", "properties": {"density": {"bar": "met", "least_change_taken_as_resolved": "12%"}, "Young's modulus": {"bar": "missed, with an error in a change of 21% (23% among films), against a bar of 11% and 64% for predicting no change", "least_change_taken_as_resolved": "26%"}, "refractive index": {"bar": "missed, with an error in a change of 4.1% among films, against a bar of 3.5% and 19% for predicting no change", "least_change_taken_as_resolved": "7%"}, "dielectric constant κ": {"bar": "missed, with an error in a change of 37% (45% among films), against a bar of 15% and 90% for predicting no change", "least_change_taken_as_resolved": "57%"}, "Tauc gap": {"bar": "missed, with an error in a change of 23%, against a bar of 9% and 39% for predicting no change", "least_change_taken_as_resolved": "26%"}, "mean bond length": {"bar": "missed, with an error in a change of 2.7% among films, against a bar of 2% and 22% for predicting no change", "least_change_taken_as_resolved": "4%"}, "mean coordination number": {"bar": "missed, with an error in a change of 13% (15% among films), against a bar of 10% and 69% for predicting no change", "least_change_taken_as_resolved": "17%"}}}, "atoms_in_the_cell": {"Al": 22, "Ba": 9, "Hf": 6, "O": 59, "Sr": 5}, "density_g_per_cm3": 4.944, "youngs_modulus_gpa": 93.332, "mean_coordination": 5.595, "mean_bond_length_angstrom": 2.252, "formation_energy_ev_per_atom": -3.325, "static_dielectric_constant": 11.421, "refractive_index": 1.783, "tauc_gap_ev": 5.61, "bulk_modulus_gpa": 81.588, "shear_modulus_gpa": 35.641, "electronic_dielectric_constant": 3.112, "hse06_gap_between_levels_at_gamma_ev": 4.952, "failures": [], "structure_from_the_learned_potential": {"cubic_cell_side_angstrom": 11.366, "positions_angstrom": {"Al": [[8.205, 5.069, 10.881], [2.268, 7.235, 10.215], [2.073, 5.923, 1.793], [2.36, 9.985, 5.647], [4.724, 5.796, 3.307], [2.804, 7.692, 4.258], [8.712, 10.847, 7.472], [2.585, 1.927, 11.217], [9.541, 10.297, 10.547], [1.169, 5.604, 5.863], [5.431, 5.521, 6.133], [10.986, 3.275, 6.083], [4.074, 7.565, 7.272], [0.224, 0.658, 1.995], [6.515, 4.316, 8.761], [7.542, 5.308, 1.955], [0.773, 9.056, 2.922], [6.565, 11.104, 3.975], [8.398, 0.166, 1.933], [9.023, 9.305, 4.361], [4.09, 1.499, 5.288], [5.995, 8.432, 4.605]], "Ba": [[6.062, 1.156, 10.363], [6.661, 8.531, 1.267], [10.793, 6.786, 0.558], [10.051, 2.398, 9.549], [7.725, 2.509, 6.43], [9.007, 6.112, 5.446], [3.619, 11.003, 2.012], [7.186, 7.83, 8.603], [10.065, 3.427, 2.665]], "Hf": [[3.793, 9.714, 9.632], [5.401, 10.877, 6.981], [10.919, 0.558, 5.541], [10.826, 5.696, 8.381], [3.178, 3.885, 8.026], [1.004, 10.221, 10.836]], "O": [[2.444, 8.768, 11.115], [1.71, 7.533, 2.562], [9.823, 4.974, 10.168], [0.716, 1.944, 6.399], [2.667, 0.156, 10.846], [2.175, 9.458, 3.981], [9.378, 6.944, 8.088], [5.306, 4.753, 4.582], [5.675, 7.302, 6.115], [6.84, 5.617, 9.914], [4.019, 5.691, 7.205], [8.306, 10.571, 0.426], [8.334, 6.392, 0.788], [8.182, 4.793, 3.447], [6.422, 9.901, 5.546], [4.534, 7.498, 3.761], [4.367, 0.113, 8.66], [6.794, 0.839, 2.397], [0.725, 6.837, 9.483], [2.574, 6.07, 0.096], [0.438, 0.803, 3.729], [7.103, 0.169, 7.712], [0.814, 10.338, 1.649], [9.888, 1.031, 1.738], [3.449, 5.004, 2.413], [4.862, 3.856, 9.132], [6.747, 4.879, 7.097], [5.892, 5.841, 1.985], [9.843, 2.309, 5.073], [10.549, 8.845, 3.593], [0.211, 4.428, 4.928], [7.737, 8.056, 4.162], [3.525, 7.604, 9.034], [3.702, 1.795, 3.66], [5.611, 9.786, 3.251], [1.7, 9.954, 8.944], [10.836, 0.16, 10.419], [0.659, 4.941, 1.932], [0.862, 10.528, 6.289], [2.315, 2.772, 9.607], [9.357, 9.971, 6.014], [0.033, 6.73, 6.549], [1.328, 1.794, 1.171], [7.616, 3.928, 0.78], [1.408, 4.703, 7.434], [5.217, 9.806, 10.951], [8.906, 9.908, 8.94], [3.68, 2.579, 6.633], [5.836, 1.011, 5.179], [8.342, 10.72, 3.554], [2.411, 6.085, 4.783], [10.073, 4.044, 7.361], [9.785, 0.832, 7.352], [4.951, 9.127, 7.869], [3.008, 8.384, 6.067], [4.152, 2.38, 0.561], [3.546, 11.262, 5.931], [10.711, 9.016, 10.816], [7.561, 2.973, 9.121]], "Sr": [[5.618, 2.879, 2.678], [11.167, 8.817, 7.808], [2.057, 0.786, 8.034], [1.893, 3.285, 3.358], [4.619, 4.795, 0.018]]}}, "structure_relaxed_by_dft": {"cubic_cell_side_angstrom": 11.288, "positions_angstrom": {"Al": [[8.08, 4.761, 10.668], [2.257, 7.186, 10.13], [2.044, 5.857, 1.773], [2.358, 9.916, 5.613], [4.675, 5.745, 3.296], [2.789, 7.634, 4.232], [8.655, 10.84, 7.434], [2.55, 1.916, 11.135], [9.47, 10.228, 10.464], [1.157, 5.573, 5.806], [5.379, 5.489, 6.104], [10.901, 3.25, 6.007], [4.066, 7.537, 7.245], [0.21, 0.633, 1.961], [6.426, 4.379, 8.728], [7.462, 5.192, 1.896], [0.778, 8.979, 2.899], [6.524, 11.043, 3.96], [8.315, 0.154, 1.893], [8.966, 9.26, 4.331], [4.066, 1.491, 5.231], [5.952, 8.392, 4.603]], "Ba": [[6.082, 1.207, 10.379], [6.616, 8.388, 1.29], [10.683, 6.674, 0.517], [10.254, 2.415, 9.441], [7.699, 2.556, 6.396], [8.948, 6.068, 5.368], [3.643, 10.905, 1.963], [7.139, 7.814, 8.64], [9.982, 3.389, 2.619]], "Hf": [[3.796, 9.672, 9.591], [5.387, 10.866, 6.963], [10.821, 0.53, 5.498], [10.725, 5.665, 8.305], [3.14, 3.853, 7.967], [1.002, 10.116, 10.761]], "O": [[2.449, 8.695, 11.068], [1.706, 7.457, 2.558], [9.793, 4.918, 10.065], [0.715, 1.939, 6.344], [2.631, 0.155, 10.749], [2.173, 9.395, 3.949], [9.281, 6.917, 7.993], [5.253, 4.702, 4.571], [5.622, 7.265, 6.099], [6.676, 5.653, 9.915], [3.992, 5.646, 7.208], [8.216, 10.478, 0.397], [8.288, 6.189, 0.721], [8.061, 4.677, 3.421], [6.425, 9.851, 5.561], [4.515, 7.45, 3.737], [4.364, 0.165, 8.639], [6.704, 0.803, 2.351], [0.722, 6.823, 9.368], [2.518, 5.998, 0.073], [0.41, 0.782, 3.692], [7.075, 0.299, 7.709], [0.813, 10.249, 1.627], [9.804, 1.009, 1.675], [3.422, 4.94, 2.383], [4.844, 3.723, 9.054], [6.702, 4.86, 7.066], [5.84, 5.804, 1.974], [9.751, 2.28, 5.009], [10.48, 8.773, 3.577], [0.196, 4.409, 4.859], [7.69, 8.009, 4.14], [3.559, 7.545, 9.004], [3.676, 1.737, 3.599], [5.566, 9.717, 3.274], [1.734, 9.842, 8.87], [10.777, 0.147, 10.32], [0.634, 4.874, 1.908], [0.864, 10.466, 6.253], [2.227, 2.762, 9.536], [9.325, 10.018, 5.946], [0.023, 6.711, 6.461], [1.299, 1.784, 1.153], [7.425, 3.773, 0.786], [1.362, 4.672, 7.383], [5.19, 9.779, 10.95], [8.851, 9.849, 8.853], [3.644, 2.572, 6.564], [5.816, 1.03, 5.15], [8.29, 10.664, 3.52], [2.437, 6.013, 4.756], [9.96, 4.038, 7.251], [9.741, 0.893, 7.335], [4.933, 9.108, 7.833], [2.982, 8.318, 6.042], [4.123, 2.358, 0.535], [3.541, 11.19, 5.915], [10.619, 8.933, 10.74], [7.666, 3.298, 9.357]], "Sr": [[5.593, 2.866, 2.642], [11.086, 8.762, 7.749], [2.041, 0.761, 7.977], [1.878, 3.232, 3.343], [4.583, 4.773, 0.016]]}}, "run_times": ["melt and quench on the learned potential PET-MAD-S 1.6 (with VASP's single points, to correct its pressure), 6 runs (98 to 101 atoms): 5,209 to 8,674 s each on 4 vCPUs (AMD EPYC).", "r²SCAN+rVV10 relaxation in VASP, 6 runs (98 to 101 atoms): 376 to 1,388 s each on 16 vCPUs (AMD EPYC).", "r²SCAN response to a field in VASP, 4 runs (98 to 101 atoms): 1,447 to 1,989 s each on 16 vCPUs (AMD EPYC, Intel Xeon).", "r²SCAN+rVV10 force constants in VASP, 4 runs (98 to 101 atoms): 819 to 1,500 s each on 16 vCPUs (AMD EPYC, Intel Xeon).", "r²SCAN+rVV10 elastic constants in VASP, 6 runs (98 to 101 atoms): 766 to 2,584 s each on 16 vCPUs (AMD EPYC, Intel Xeon).", "HSE06 levels in VASP, 4 runs (98 to 101 atoms): 216 to 371 s each on 16 vCPUs (AMD EPYC).", "r²SCAN optical spectrum in VASP, 4 runs (98 to 101 atoms): 677 to 1,371 s each on 16 vCPUs (AMD EPYC)."]}